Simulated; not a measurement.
{"formula": "TbInO3", "space_group": "P6_3cm", "property": "relaxed structure and ground state", "method": {"name": "PBE", "program": "VASP 6.6.1", "in_general": "The crystal is relaxed with density functional theory in VASP, a plane-wave PAW code, using PBE, a GGA functional, with spin. DFT starts from a learned potential's guess (PET-MAD or PET-OMat) where that lies near the starting structure, and from the starting structure too where the guess goes far. A few collinear magnetic orders are tried wherever a moment survives, and the relaxation keeps the starting symmetry unless such an order lowers it. All this is at 0 K, for perfectly ordered crystals, without zero-point energy, spin–orbit coupling, a Hubbard U or long-range dispersion forces. VASP gives the energies, forces and stresses, and our own optimiser moves the atoms and the cell, with the stress corrected for the finite cutoff.", "caveats": ["Holding 4f in the core can leave false steps in formation energy against La and Lu, which keep it in the valence. We haven't measured them in PBE. A frozen 4f shell overstates the lanthanides' contraction. In our r²SCAN tests against measured cells, insulators' volumes were typically 2% too large with Pr or Nd and 1 to 2% too small with Dy to Tm, against 0.5% too large with Y, La or Lu.", "Tb's filled 4f level can really lie above the anions' bands, and narrow the gap greatly. Tb₂O₃'s measured optical gap is 3.8 eV (quoted by Gillen et al., arXiv:1208.0503), while in our test HSE06 gave 5.1 with that shell frozen.", "Our PAW files hold the 4f electrons of Tb in the core, as those of a trivalent ion, so its 4f moments and levels are left out unless a method treats that shell by name."]}, "notes": ["Tb is calculated as trivalent, with its 4f electrons held in the core, so their moment and levels are left out.", "Holding 4f in the core can leave false steps in formation energy against La and Lu, which keep it in the valence. We haven't measured them in PBE. A frozen 4f shell overstates the lanthanides' contraction. In our r²SCAN tests against measured cells, insulators' volumes were typically 2% too large with Pr or Nd and 1 to 2% too small with Dy to Tm, against 0.5% too large with Y, La or Lu. Tb's filled 4f level can really lie above the anions' bands, and narrow the gap greatly. Tb₂O₃'s measured optical gap is 3.8 eV (quoted by Gillen et al., arXiv:1208.0503), while in our test HSE06 gave 5.1 with that shell frozen."], "structure": {"cell": {"a": 6.373, "c": 12.374}, "sites": [["Tb", "2a", 0, 0, 0], ["Tb", "4b", "1/3", "2/3", 0.0365], ["In", "6c", 0.3335, 0, 0.2705], ["O", "2a", 0, 0, 0.3032], ["O", "4b", "1/3", "2/3", 0.2409], ["O", "6c", 0.3058, 0, 0.0991], ["O", "6c", 0.3624, 0, 0.44]], "relaxed_in": "PBE", "starting_structure": "a measured one from the Crystallography Open Database", "before_relaxation": {"space_group": "P6_3cm", "cell": {"a": 6.309, "c": 12.307}, "sites": [["Tb", "2a", 0, 0, 0], ["Tb", "4b", "1/3", "2/3", 0.0321], ["In", "6c", 0.334, 0, 0.2688], ["O", "2a", 0, 0, 0.3], ["O", "4b", "1/3", "2/3", 0.246], ["O", "6c", 0.317, 0, 0.1001], ["O", "6c", 0.3654, 0, 0.4367]]}}, "values": {"volume_Å3_per_atom": 14.51, "density_g_per_cm3": 7.37, "formation_energy_eV_per_atom": -2.557, "band_gap_eV": 2.04, "least_direct_gap_eV": 2.17, "magnetic_order_without_4f_moments": "none"}, "measured": ["Measured at an unlisted temperature: a = 6.309 Å and c = 12.307 Å (Min et al., Crystals, 2023; COD 1568586). The relaxed volume is 2.6% larger. In the measured cell, the relaxed fractional coordinates put every atom within 0.08 Å of its measured place."], "notes_on_the_results": {"notes": ["Relaxed TbInO₃: space group P6_3cm, 30 atoms in the primitive cell, 14.51 Å³ per atom, 7.37 g/cm³", "Neighbours: Tb1 and Tb2 have 7 O at 2.30 to 2.53 Å. In has 5 O at 2.11 to 2.16 Å [InO₅ trigonal bipyramid]. O1 and O2 have 3 In at 2.15 to 2.16 Å and 1 Tb at 2.44 to 2.53 Å. O3 and O4 have 1 In at 2.11 to 2.13 Å and 3 Tb at 2.30 to 2.43 Å. The shortest Tb–In distance is 3.55 Å, In–In 3.68 Å and Tb–Tb 3.68 Å.", "Formation energy: −2.557 eV per atom, from hcp Tb (space group P6_3/mmc), tetragonal In (space group I4/mmm) and O₂ molecules.", "Magnetism: no moments survive from a start with parallel spins. Tb's 4f moment is left out, since its 4f electrons are held in the core.", "Band gap (PBE): 2.04 eV, indirect, from a point near k = (0.38, 0, 0) to Γ. The least direct gap is 2.17 eV, at Γ. Here k is in the reciprocal axes of the conventional cell."]}, "run_times": {"this_calculation": ["The learned potential PET-OMat, first guess at the structure, which DFT may not use (30 atoms): 9 s on 4 vCPUs (AMD EPYC).", "VASP, PBE single point, 2 runs (30 atoms): 2.0 min (75 k-points) and 2.7 min (18 k-points, spin-polarised, light settings) on 32 vCPUs (AMD EPYC).", "The learned potential PET-OMat, finite-difference Hessian to precondition DFT's relaxation (30 atoms): 10 s on 4 vCPUs (AMD EPYC).", "VASP, PBE relaxation (30 atoms, 18 k-points, 3 steps): 3.0 min on 32 vCPUs (AMD EPYC).", "VASP, PBE single point with band energies (30 atoms, 32 k-points, bands at 53 k-points): 10 min on 32 vCPUs (AMD EPYC).", "Together these used 9.6 vCPU-hours."]}}